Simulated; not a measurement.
{"formula": "KFeVS3", "space_group": "P2_1/m", "property": "Bader charges", "method": {"name": "r²SCAN, with Bader's analysis of the density", "program": "our DFT code", "known_error": "In our tests on over 100 crystals, our DFT code's and VASP's mean charges of an element differed by 0.01 e in the median, and by about 0.3 e at most, in perchlorates, where our DFT code's match a calculation with all the electrons."}, "notes": ["A Bader charge is not an oxidation state: in a salt it's usually smaller, and in an alloy it also counts how the atoms share the space.", "Our own script averages the atoms' charges, and gives any maximum of the density on a bond between two like atoms of a non-metal or metalloid to those atoms.", "The remaining notes are on the crystal's structure and ground state.", "r²SCAN's large moments can open a gap in a chalcogenide or pnictide of Fe, Co or Ni that is really a metal, as FeSe is, though a real gap may also be over twice as wide.", "r²SCAN can choose the wrong magnetic order, or give one to a crystal that really has none."], "values": {"mean_charges_e": {"K": 0.83, "Fe": 0.91, "V": 1.48, "S": -1.07}, "mean_basin_volumes_Å3": {"K": 20.9, "Fe": 11.4, "V": 9.8, "S": 27.0}}, "structure": {"cell": {"a": 8.118, "b": 3.656, "c": 9.425, "beta": 116.68}, "sites": [["K", "2e", 0.0034, 0.25, 0.2437], ["Fe", "2e", 0.531, 0.25, 0.6247], ["V", "2e", 0.4656, 0.25, 0.1547], ["S", "2e", 0.3414, 0.25, 0.864], ["S", "2e", 0.6678, 0.25, 0.453], ["S", "2e", 0.7499, 0.25, 0.8694]], "relaxed_in": "r²SCAN", "starting_structure": "a calculated one from the Open Quantum Materials Database"}, "ground_state": {"method": "r²SCAN", "program": "our DFT code", "energy_above_hull_meV_per_atom": 18, "magnetic_order": "antiferromagnetic"}, "run_times": {"this_property": ["Our DFT code, r²SCAN single point with Bader charges (24 atoms, 80 k-points, spin-polarised): 78 s on 16 vCPUs (Intel Xeon)."]}}